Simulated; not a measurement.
{"formula": "Tl2SrUF8", "space_group": "Pmmm", "property": "relaxed structure and formation energy", "method": {"name": "r²SCAN+U (U = 1 eV on uranium)", "program": "dft", "known_error": "On oxides and halides of Ce and uranium in our tests, it missed measured formation enthalpies by 0.04 eV per atom on average."}, "notes": ["A learned potential took the relaxation's first steps, and DFT finished it. No distortion of lower symmetry was looked for, except any that an order of spins or orbitals brings, so the crystal may be unstable against one.", "The values with spin–orbit coupling rest on a further run, with no atom moved and the spins started along c. All the others leave it out.", "The hull is built from a list of measured and predicted phases of these elements, in the same method. Most of those were relaxed by a learned potential and then loosely by DFT, which in a few left the potential's cell as it was.", "The energies of the metals with a U, and of O₂, F₂ and Cl₂, each have a shift that is fitted to measured formation enthalpies.", "In our tests on fluorides of Cr and Co, the method favoured the metal's higher valence by about 0.2 eV per metal atom, which bears on the energy above the hull.", "A label such as F1 counts that element's sites, in the structure's order.", "Our list of phases has no other structure of this formula, so none was compared.", "The moments on uranium are the spins alone, without the orbital moment, which opposes the spin and is usually as large or larger. The real moments on uranium, and their order, may be quite different, or they may vanish.", "Uranium has no stable isotope, so this crystal is radioactive.", "Its gap is called direct or indirect in the zone of the magnetic cell, which is twice as large as the crystal's primitive cell and folds its bands.", "The formation energy isn't corrected for spin–orbit coupling.", "In our tests on UO₂, CeO₂ and CeF₃, the gap in r²SCAN+U was about 1 to 3 eV too narrow (against the measured gaps in Chen and Kaltsoyannis, J. Phys. Chem. C 126, 11426, 2022; Lukens et al., Chemical Science, 2023; and Itoh et al., Journal of Luminescence, 2009).", "With spin–orbit coupling a gap in r²SCAN+U is usually too narrow, so it needn't be nearer the real one than the gap without.", "r²SCAN+U can choose the wrong magnetic order, or give one to a crystal that really has none."], "caution": "Some of these results are doubtful; see the notes after them.", "structure": {"cell": {"a": 4.049, "b": 6.616, "c": 8.106}, "sites": [["Tl", "2q", 0, 0, 0.2374], ["Sr", "1f", 0.5, 0.5, 0], ["U", "1h", 0.5, 0.5, 0.5], ["F", "2m", 0, 0.2811, 0], ["F", "2n", 0, 0.3139, 0.5], ["F", "4v", 0.5, 0.3004, 0.2782]], "relaxed_in": "r²SCAN+U (U = 1 eV on uranium)", "before_relaxation": {"source": "a calculated one from the Alexandria database", "space_group": "Pmmm", "cell": {"a": 4.089, "b": 6.686, "c": 8.242}, "sites": [["Tl", "2q", 0, 0, 0.238], ["Sr", "1f", 0.5, 0.5, 0], ["U", "1h", 0.5, 0.5, 0.5], ["F", "2m", 0, 0.2814, 0], ["F", "2n", 0, 0.3165, 0.5], ["F", "4v", 0.5, 0.3016, 0.2813]]}}, "values": {"formation_energy_eV_per_atom": -3.375, "energy_above_hull_meV_per_atom": 32, "band_gap_eV": 1.97, "gap_is_direct": true, "least_direct_gap_eV": 1.97, "density_g_per_cm3": 6.78, "volume_Å3_per_atom": 18.1, "magnetic_order": "antiferromagnetic", "kind_of_order_is_decided_in_this_method": false, "net_moment_μB_per_formula_unit": 0.0, "band_gap_with_spin_orbit_eV": 1.7, "dimensions_of_bonding": 3, "is_polar": false, "nearest_neighbours_Å": {"U–F": 2.23, "Sr–F": 2.49, "Tl–F": 2.68}, "neighbours": {"Tl": "8 F (2 at 2.68, 4 at 2.86 and 2 at 2.97 Å) [distorted TlF₈ cube]", "Sr": "8 F (4 at 2.49 and 4 at 2.61 Å) [SrF₈ cube]", "U": "8 F (4 at 2.23 and 4 at 2.37 Å) [UF₈ cube]", "F1": "2 Sr at 2.49 Å and 2 Tl at 2.68 Å", "F2": "2 U at 2.37 Å (117° apart) and 2 Tl at 2.97 Å", "F3": "1 U at 2.23 Å, 1 Sr at 2.61 Å and 2 Tl at 2.86 Å"}, "shortest_distances_of_other_pairs_Å": {"Tl–Tl": 3.85}, "lowest_mixture_of_other_formulas": [{"formula": "TlUF5", "space_group": "P2_1/c", "share_of_atoms": 0.583, "formation_energy_eV_per_atom": -3.477}, {"formula": "SrF2", "space_group": "Fm-3m", "share_of_atoms": 0.25, "formation_energy_eV_per_atom": -4.254, "structure_is_from": "the Materials Project"}, {"formula": "TlF", "space_group": "Pbcm", "share_of_atoms": 0.167, "formation_energy_eV_per_atom": -1.893, "structure_is_from": "the Materials Project"}], "energy_above_that_mixture_meV_per_atom": 32}, "notes_on_the_results": {"notes": ["The lowest orders that were compared lie within 1 meV per magnetic atom of each other, so in this method the crystal would order only below about 10 K, if at all, unless other pairs of spins couple more strongly.", "Through its 8 F, Tl shares edges with 4 Tl, 4 Sr and 4 U. Through its 8 F, Sr shares edges with 8 Tl, 2 Sr and 2 U. Through its 8 F, U shares edges with 8 Tl, 2 Sr and 2 U.", "The formation energy is relative to hcp Tl, fcc Sr (ferromagnetic in r²SCAN, unlike the real metal; the moments lower that metal by about 8 meV per Sr atom), uranium's fitted energy and F₂'s fitted energy.", "The magnetic order is undecided, since the lowest states are too close to rank with confidence.", "The gap depends on the order: in r²SCAN+U and on the same k-points, another state, with a net moment of 2.0 μB per formula unit, has a gap that is 0.19 eV narrower.", "Occupations of the f shells' natural orbitals, out of 1 for each spin, with U = 1 eV on uranium: U, majority 0.99 × 2, 0.11, 0.08, 0.05 × 2, 0.04 and minority 0.10, 0.06, 0.05 × 2, 0.04 × 2, 0.02. These 5f orbitals are found without spin–orbit coupling, which would mix them, so the real states are combinations of them.", "The electrons with a U may settle in several states, and this is the lowest that a search found in this cell."]}, "run_times": {"relaxation_and_ground_state": ["The learned potential PET-OMat, first guess at the structure, which DFT may not use (12 atoms): 12 s on 4 vCPUs (AMD EPYC).", "r²SCAN+U single point, 15 runs: from 13 s (12 atoms, 45 k-points, light settings) to 44 s (12 atoms, 54 k-points, spin-polarised) on 4 vCPUs (Intel Xeon), summing to 8.3 min.", "r²SCAN+U search for the lowest filling of the orbitals, 2 runs (spin-polarised, light settings): 26 s (24 atoms, 8 k-points) and 57 s (12 atoms, 18 k-points) on 4 vCPUs (Intel Xeon).", "r²SCAN+U relaxation, 4 runs (spin-polarised): from 19 s (12 atoms, 200 k-points, 2 steps) to 65 s (24 atoms, 96 k-points, 2 steps) on 16 vCPUs, summing to 2.9 min.", "r²SCAN+U single point with band energies, 3 runs (24 atoms, spin-polarised): from 11 s (3×3×3 k-mesh, bands at 12 k-points) to 54 s (96 k-points, bands at 57 k-points) on 16 vCPUs, summing to 1.7 min.", "r²SCAN+U+SOC single point with band energies, 2 runs (24 atoms, 3×3×3 k-mesh): 2.4 min (bands at 12 k-points) and 8.1 min (with a search for the band edges over many further k-points) on 16 vCPUs.", "Together these used 4.7 vCPU-hours."]}}